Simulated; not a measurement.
{"material": "amorphous HfO₂", "defect": "interstitial F", "method": "These results are calculated by density functional theory, in the hybrid HSE06 unless a key names another functional. The film is modelled by 6 periodic cells, with no surface, which were chosen from 12 for a low energy and a wide gap. First the learned potential PET-MAD-S 1.6 quenched them from the melt at about 70 K/ps, with springs to keep hot anions from pairing. r²SCAN then aged each by keeping whichever of over 100 local disturbances lowered it, and r²SCAN+rVV10 relaxed it to zero stress. Plain r²SCAN then relaxed its atoms once more. Each site is a random hollow of a cell. The film only relaxes about the defect, and isn't melted or annealed with it, so an impurity that was there during growth may be bonded otherwise. The search can move the defect by a bond or more, and to another place at each charge. Our plane-wave PAW DFT code relaxed each charge at fixed volume and spin, first in r²SCAN (500 eV) from distorted starts and from the neighbouring charges' structures, and then in HSE06 (450 eV) from the best of those, at Γ. Spin–orbit coupling and zero-point motion are left out. Charged cells have Kumagai and Oba's correction, and vertical levels that of Gake et al., both in our own code, with the film's dielectric constants from perturbation theory in r²SCAN, at Γ in one to three of its cells.", "known_error": "In our tests, mostly on vacancies, H and main-group guests in oxides and nitrides, a site's thermodynamic level in HSE06 moved by 0.05 eV in VASP at the same structures (root mean square), by 0.2 in a cell four times as large, and by 0.2 with 60% more starts, which moved a mean of six sites by 0.1. Most hardly moved, and a few by 1 eV or more. Those starts moved HSE06's vertical levels by 0.4 eV, and formation energies in both HSE06 and r²SCAN by 0.2, apart from two sites in Si₃N₄. Where we compared them, HSE06's gaps of such cells lay from about 1.5 eV under measured ones (SiO₂ and AlN) to about 1 over (Nb₂O₅), so whether a level near an edge is in a real film's gap isn't settled.", "check_against_measurements": "In HSE06, eleven vertical levels in amorphous oxides were 0.9 eV from measured absorption, photoemission and detrapping energies (root mean square), which misses our bar of 0.6, though an absorption also has the attraction that these leave out. The error in a change was 1.2 eV, against 2.1 for predicting none. HSE06's thermodynamic levels in two silicate glasses failed against redox potentials in melts: under 80% of pairs were in order, and changes were worse than predicting none. A melt compensates each charge and these cells don't, and the errors follow the defect's charge, by about 1 eV for each unit.", "definitions": "A level is the Fermi level at which two relaxed charges are equal in energy, whatever barrier lies between them. A vertical level keeps the atoms of its first charge, and has no attraction between electron and hole. Each method's edges are its own highest filled and lowest empty levels of the same cell with nothing added. They can be tail states, and they and the film's own traps can lie on the miscoordinated atoms that a fast quench leaves. U is the level at which a charge gains an electron less that at which it loses one. It is given only at sites where every carrier is on or beside the defect, so its mean needn't be the difference of the mean levels. A carrier counts as spread if under about half of it lies in a sphere of 15 atoms' volume. So small a cell can't hold a shallow, hydrogen-like state. A state with no unpaired electron is spin-restricted. Each method has its own state of each charge, which is the lowest that it found, except that one with a spread carrier has to be 0.7 eV lower to count, and one with a carrier trapped elsewhere 0.5 eV. Charges that weren't tried can be lower, as the film itself can trap further carriers. A bond is any contact within 0.45 Å of the covalent radii's sum that no third atom bridges at over 80°. Formation energies have the Fermi level at the method's own valence edge, and exchange atoms with F₂ molecules. They leave out what the glass itself gained, where undoing the defect shows a gain. An atom's spin or share is that in its Voronoi cell.", "charges_tried": ["0", "−1"], "site": "4 of 6", "place_angstrom": [6.68, 1.31, 6.77], "the_host_cells_atoms_by_number_of_bonds_in_r2scan": {"Hf": {"5": 1, "6": 12, "7": 23}, "O": {"2": 1, "3": 48, "4": 23}}, "structure_before_relaxing_made_from_the_r2scan_host": {"lattice_angstrom": [[10.731, 0.354, -0.204], [0.352, 11.184, -0.263], [-0.196, -0.263, 11.079]], "positions_angstrom": {"Hf1": [8.15, 4.39, 10.36], "Hf2": [6.52, 8.17, 0.96], "Hf3": [5.05, 9.75, 4.28], "Hf4": [5.68, 4.62, 1.51], "Hf5": [9.13, 2.59, 6.93], "Hf6": [9.93, 0.0, 9.22], "Hf7": [9.82, 0.9, 3.98], "Hf8": [9.76, 9.43, 1.29], "Hf9": [4.0, 7.22, 2.78], "Hf10": [4.37, 0.43, 7.4], "Hf11": [1.1, 4.89, 3.71], "Hf12": [6.21, 9.71, 9.57], "Hf13": [2.88, 9.16, 7.96], "Hf14": [6.88, 1.65, 9.15], "Hf15": [8.8, 4.62, 2.67], "Hf16": [0.75, 5.02, 8.54], "Hf17": [2.84, 2.95, 1.49], "Hf18": [4.22, 3.53, 9.6], "Hf19": [8.93, 1.56, 1.19], "Hf20": [5.09, 0.73, 1.25], "Hf21": [7.72, 10.66, 6.11], "Hf22": [0.79, 6.07, 0.69], "Hf23": [3.02, 6.62, 5.92], "Hf24": [1.5, 8.84, 3.81], "Hf25": [3.48, 6.77, 10.52], "Hf26": [1.32, 0.41, 6.57], "Hf27": [8.81, 7.66, 9.38], "Hf28": [3.44, 3.35, 5.3], "Hf29": [8.58, 8.11, 4.08], "Hf30": [6.67, 1.88, 3.67], "Hf31": [6.2, 4.93, 4.94], "Hf32": [9.03, 5.56, 6.01], "Hf33": [1.25, 0.03, 1.23], "Hf34": [10.7, 8.42, 6.75], "Hf35": [1.67, 1.64, 9.66], "Hf36": [5.88, 6.75, 8.15], "O37": [5.63, 9.95, 0.49], "O38": [5.1, 6.67, 1.01], "O39": [7.47, 6.11, 9.5], "O40": [10.81, 1.42, 2.28], "O41": [2.19, 3.48, 8.79], "O42": [7.95, 0.95, 5.09], "O43": [9.07, 11.05, 2.36], "O44": [10.54, 1.93, 5.62], "O45": [8.76, 2.49, 3.21], "O46": [7.03, 6.04, 6.59], "O47": [2.13, 6.72, 3.82], "O48": [0.91, 9.97, 7.49], "O49": [4.83, 2.74, 2.04], "O50": [7.5, 5.55, 1.09], "O51": [7.88, 6.13, 4.14], "O52": [3.53, 10.28, 5.97], "O53": [2.49, 0.38, 8.3], "O54": [5.38, 7.78, 9.98], "O55": [5.5, 0.1, 5.78], "O56": [1.67, 4.58, 1.75], "O57": [1.22, 2.21, 0.44], "O58": [6.34, -0.13, 8.14], "O59": [2.55, 7.16, 1.2], "O60": [5.06, 2.26, 8.2], "O61": [8.18, 8.28, 2.1], "O62": [4.12, 7.58, 7.42], "O63": [6.98, 1.55, 1.65], "O64": [10.22, 4.3, 7.11], "O65": [2.44, 3.2, 3.6], "O66": [2.91, 1.73, 6.24], "O67": [9.73, 9.28, 8.5], "O68": [1.78, 5.71, 10.11], "O69": [10.23, 11.03, 0.0], "O70": [3.05, 0.75, 1.72], "O71": [9.72, 6.76, 7.74], "O72": [7.91, 3.78, 5.74], "O73": [10.1, 5.19, 10.02], "O74": [3.5, 1.85, 10.62], "O75": [8.49, 0.78, 7.7], "O76": [9.36, 9.54, 5.64], "O77": [4.84, 5.41, 3.28], "O78": [4.58, 10.01, 8.48], "O79": [1.73, 8.3, 5.84], "O80": [1.09, 10.66, 4.57], "O81": [3.34, 9.27, 3.18], "O82": [6.86, 3.97, 3.11], "O83": [3.91, 4.5, 0.41], "O84": [5.89, 0.49, 10.49], "O85": [5.64, 8.46, 2.71], "O86": [1.08, 9.51, 1.84], "O87": [5.39, 2.95, 4.89], "O88": [10.1, 4.61, 4.29], "O89": [6.19, 3.38, 10.49], "O90": [7.15, 8.39, 8.21], "O91": [10.33, 7.99, -0.09], "O92": [2.65, 8.36, 9.71], "O93": [4.42, 7.64, 4.81], "O94": [6.98, 9.12, 4.89], "O95": [10.78, 1.75, 8.21], "O96": [1.06, -0.29, 10.27], "O97": [4.49, 5.06, 6.08], "O98": [8.91, 12.51, 9.95], "O99": [8.02, 9.16, -0.31], "O100": [4.52, 5.47, 9.13], "O101": [-0.42, 8.39, 3.39], "O102": [1.52, 6.6, 7.56], "O103": [5.43, 0.21, 3.24], "O104": [2.0, 4.79, 5.6], "O105": [8.94, 3.34, 11.97], "O106": [10.29, 6.02, 2.15], "O107": [8.04, 3.32, 8.59], "O108": [10.03, 7.14, 5.25], "F109": [6.68, 1.31, 6.77]}}, "gap_in_hse06_ev": 5.55, "gap_in_r2scan_ev": 4.42, "levels": [{"charges": "0/−1", "above_valence_edge_in_hse06_ev": 0.81, "below_conduction_edge_in_hse06_ev": 4.74, "above_valence_edge_in_r2scan_ev": 0.1, "notes_on_hse06": ["Here the spin changes on the atoms beside the F, and hardly on the F itself."]}], "vertical_levels": [{"from_charge": "0", "to_charge": "−1", "above_valence_edge_in_hse06_ev": 2.39, "below_conduction_edge_in_hse06_ev": 3.16}], "states_in_hse06": [{"charge": "0", "unpaired_electrons": 1, "carriers": "on or beside the defect", "lowest_of_the_charges_tried_at_fermi_levels": "below 0.81 eV", "formation_energy_in_hse06_ev": -1.29, "formation_energy_in_r2scan_ev": -1.61, "bonds_of_the_added_F": "Hf at 2.14, Hf at 2.15, Hf at 2.67 Å", "atoms_with_most_spin": [{"atom": "O72", "spin": 0.84, "from_the_added_atom_angstrom": 2.4, "bonds": "Hf at 2.13, Hf at 2.23, Hf at 2.83 Å"}], "other_minima": [{"uncorrected_energy_over_this_in_hse06_ev": -0.35, "unpaired_electrons": 1, "carriers": "some trapped elsewhere in the film"}], "unpaired_electrons_tried_in_either_method": [1], "starts": {"HSE06": 2, "r²SCAN": 13}, "largest_force_ev_per_angstrom": 0.049, "relaxed_positions_of_atoms_that_moved_over_0.15_angstrom": {"Hf3": [5.16, 9.97, 4.15], "Hf5": [9.21, 2.48, 7.09], "Hf13": [2.96, 9.13, 7.83], "Hf14": [6.8, 1.79, 9.14], "Hf20": [5.05, 0.82, 1.13], "Hf31": [5.89, 5.23, 4.79], "O42": [7.96, 0.88, 4.92], "O46": [6.98, 5.85, 6.61], "O60": [4.89, 2.24, 8.3], "O67": [9.88, 9.16, 8.57], "O72": [8.13, 3.67, 5.56], "O73": [10.06, 5.36, 10.05], "O75": [8.88, 0.47, 7.54], "O77": [4.61, 5.25, 3.07], "O78": [4.71, 9.93, 8.35], "O81": [3.39, 9.11, 3.45], "O86": [1.15, 9.57, 1.96], "O87": [5.35, 3.07, 4.8], "O93": [4.7, 6.99, 4.77], "O97": [4.37, 4.89, 6.18], "O98": [8.79, 12.27, 9.88], "O107": [8.3, 3.27, 8.81], "F109": [7.1, 2.13, 7.05]}}, {"charge": "−1", "unpaired_electrons": 0, "lowest_of_the_charges_tried_at_fermi_levels": "above 0.81 eV", "formation_energy_in_hse06_ev": -0.48, "formation_energy_in_r2scan_ev": -1.51, "correction_included_in_hse06_ev": 0.03, "bonds_of_the_added_F": "Hf at 2.12, Hf at 2.15, Hf at 2.63 Å", "unpaired_electrons_tried_in_either_method": [0], "starts": {"HSE06": 1, "r²SCAN": 9}, "largest_force_ev_per_angstrom": 0.037, "relaxed_positions_of_atoms_that_moved_over_0.15_angstrom": {"Hf14": [6.78, 1.77, 9.15], "O42": [7.97, 0.85, 4.96], "O60": [4.85, 2.23, 8.33], "O67": [9.85, 9.18, 8.55], "O75": [8.82, 0.5, 7.54], "O98": [8.78, 12.3, 9.89], "O107": [8.23, 3.28, 8.77], "F109": [6.97, 2.02, 7.05]}}]}